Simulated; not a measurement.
{"formula": "BaRhTeO6", "space_group": "P312", "property": "electronic permittivity and Born charges", "method": {"name": "HSE06 perturbation theory, with the ions held, on the structure from r²SCAN, in its magnetic order and averaged over that order's domains", "program": "dft", "known_error": "In our tests of HSE06 on 15 magnetic insulators, beside four in which it gave no value or didn't finish, the electronic permittivity was typically 6% from the measured one, and no crystal's mean error was much over 10%, except in two compounds of Eu, whose values were 20 and 51% too high, but no tested crystal had a moment on a 4d or 5d metal."}, "notes": ["The indices and the reflectance, at normal incidence, hold well below the gap and above the vibrations, and the polarisability is by Clausius and Mossotti's relation. A single permittivity is a mean over directions, and the single index and the reflectance follow from the mean electronic permittivity. The principal indices are listed lowest first, and the birefringence is their spread.", "Tensors have x along a and y in the plane of a and b, and a Born tensor is that of the atom at its site's listed position, with a row for each direction of the field.", "The structure's stability wasn't tested in HSE06.", "The values leave out spin–orbit coupling.", "The remaining notes are on the crystal's structure and ground state.", "The magnetic orders were compared without spin–orbit coupling, which is strong on Rh, and can change which is lowest.", "r²SCAN can choose the wrong magnetic order, or give one to a crystal that really has none."], "caution": "Some of these results are doubtful; see the notes after them.", "structure": {"cell": {"a": 5.238, "c": 5.807}, "sites": [["Ba", "1a", 0, 0, 0], ["Rh", "1d", "1/3", "2/3", 0.5], ["Te", "1f", "2/3", "1/3", 0.5], ["O", "6l", 0.3844, 0.0073, 0.6891]], "relaxed_in": "r²SCAN", "starting_structure": "a calculated one from the Alexandria database"}, "values": {"electronic_permittivity": 4.02, "refractive_index": 2.0, "principal_refractive_indices": [1.765, 2.113, 2.113], "birefringence": 0.348, "reflectance_below_the_gap": 0.112, "electronic_polarisability_Å3_per_formula_unit": 16.5, "electronic_permittivity_tensor": [[4.46, 0, 0], [0, 4.46, 0], [0, 0, 3.12]], "born_charges_e": [{"site": "Ba", "mean": 2.96, "tensor": [[2.53, 0, 0], [0, 2.53, 0], [0, 0, 3.84]]}, {"site": "Rh", "mean": 3.23, "tensor": [[3.94, 0, 0], [0, 3.94, 0], [0, 0, 1.83]]}, {"site": "Te", "mean": 4.95, "tensor": [[6.3, 0, 0], [0, 6.3, 0], [0, 0, 2.25]]}, {"site": "O", "mean": -1.86, "tensor": [[-1.48, 0.5, 0.5], [0.13, -2.78, -0.35], [0.51, -0.19, -1.32]]}]}, "ground_state": {"method": "r²SCAN", "program": "dft", "energy_above_hull_meV_per_atom": 7, "magnetic_order": "antiferromagnetic", "kind_of_order_is_decided_in_this_method": false}, "notes_on_the_results": {"notes": ["Where the gap without exact exchange is narrow or closed, as it is here, HSE06's electronic permittivity can be far off.", "The remaining notes are on the crystal's structure and ground state.", "The magnetic order is undecided, since the lowest states are too close to rank with confidence.", "The gap depends on the order: in r²SCAN and on the same k-points, another state, with a net moment of 1.0 μB per formula unit, has a gap that is 0.19 eV narrower.", "In its magnetic order, a distortion strains the crystal by up to 0.8% and shifts atoms by up to 0.07 Å, which is averaged out in the structure that is given.", "Without a U, the gap in r²SCAN of a compound with moments on an open d shell can be several times too narrow."]}, "run_times": {"this_property": ["HSE06 single point (36 atoms, 18 k-points, spin-polarised): 1.8 min on 16 vCPUs (AMD EPYC).", "HSE06 DFPT permittivity and Born charges with their ground state (36 atoms, 18 k-points, further k-points of its own for the field's response, spin-polarised): 15 min on 32 vCPUs (AMD EPYC).", "Together these used 8.6 vCPU-hours."]}}